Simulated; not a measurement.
{"formula": "SrPdF6", "space_group": "R-3m", "property": "relaxed structure and formation energy", "method": {"name": "r²SCAN", "program": "dft", "known_error": "On oxides and halides in our tests, it missed measured formation enthalpies by 0.07 eV per atom and volumes by 1% on average. Its competing phases and elements may have used any of our builds. Put on one zero, their energies agreed within 0.13 meV per atom in nine of ten, but about one magnetic run in fifty ended in another state."}, "notes": ["A learned potential took the relaxation's first steps, and DFT finished it. No distortion of lower symmetry was looked for, except any that an order of spins or orbitals brings, so the crystal may be unstable against one.", "The hull is built from a list of measured and predicted phases of these elements, in the same method. Most of those were relaxed by a learned potential and then loosely by DFT, which in a few left the potential's cell as it was.", "In our tests the cohesive energies of 22 transition metals missed by 0.4 eV per atom on average, and a compound carries its elements' errors in proportion.", "The formation energy is relative to fcc Sr (ferromagnetic in r²SCAN, unlike the real metal; the moments lower that metal by about 8 meV per Sr atom), fcc Pd (ferromagnetic in r²SCAN, unlike the real metal; the moments lower that metal by about 10 meV per Pd atom) and F₂ molecules.", "In our tests on compounds of Rh, Ir, Pd, Pt or Au with oxygen or a halogen, the gap in r²SCAN was typically 30 to 50% narrower than HSE06's, which may itself be too wide."], "values": {"formation_energy_eV_per_atom": -2.571, "energy_above_hull_meV_per_atom": 7, "cohesive_energy_eV_per_atom": 3.97, "band_gap_eV": 2.47, "gap_is_direct": false, "least_direct_gap_eV": 2.56, "density_g_per_cm3": 4.89, "volume_Å3_per_atom": 13.08, "magnetic_order": "none", "dimensions_of_bonding": 3, "is_polar": false, "nearest_neighbours_Å": {"Pd–F": 1.91, "Sr–F": 2.69}, "neighbours": {"Sr": "12 F (6 at 2.69 and 6 at 2.71 Å)", "Pd": "6 F at 1.91 Å [PdF₆ octahedron, angles 85 to 95°]", "F": "1 Pd at 1.91 Å and 2 Sr at 2.69 and 2.71 Å"}, "shortest_distances_of_other_pairs_Å": {"Sr–Pd": 3.46}, "lowest_mixture_of_other_formulas": [{"formula": "PdF4", "space_group": "I4_1md", "share_of_atoms": 0.625, "formation_energy_eV_per_atom": -1.362, "structure_is_from": "the Materials Project"}, {"formula": "SrF2", "space_group": "Fm-3m", "share_of_atoms": 0.375, "formation_energy_eV_per_atom": -4.24, "structure_is_from": "the Materials Project"}], "energy_above_that_mixture_meV_per_atom": -130}, "structure": {"cell": {"a": 7.236, "c": 6.922}, "sites": [["Sr", "3a", 0, 0, 0], ["Pd", "3b", 0, 0, 0.5], ["F", "18h", 0.1188, 0.8812, 0.6733]], "relaxed_in": "r²SCAN", "before_relaxation": {"source": "a calculated one from the Alexandria database", "space_group": "R-3m", "cell": {"a": 7.384, "c": 7.027}, "sites": [["Sr", "3a", 0, 0, 0], ["Pd", "3b", 0, 0, 0.5], ["F", "18h", 0.1183, 0.8817, 0.6749]]}}, "notes_on_the_results": {"notes": ["Through its 12 F, Sr shares faces with 2 Pd, edges with 6 Sr, and corners with 6 Pd. Through its 6 F, Pd shares faces with 2 Sr, and corners with 6 Sr.", "The crystal lies 7 meV per atom above another structure of this formula, one built by analogy with a form of BaIrF₆, in space group R-3. That structure has a formation energy of −2.578 eV per atom and 12.6 Å³ per atom, and is listed with 8 atoms in its primitive cell. On its own mesh of k-points, that structure's gap is 2.6 eV in r²SCAN.", "The relaxed crystal is itself among the listed phases, one built by analogy with a form of SrNiF₆.", "No moments survive from a start with parallel spins.", "The band gap is indirect, from the zone-boundary point k = (0.5, 0.5, 0) to Γ. The least direct gap lies at a point near k = (0.33, 0.67, 0.27). Here k is in the reciprocal axes of the conventional cell."]}, "run_times": {"relaxation_and_ground_state": ["The learned potential PET-MAD, first guess at the structure, which DFT may not use (8 atoms): 15 s on 4 vCPUs (AMD EPYC).", "r²SCAN single point, 2 runs (8 atoms): 7 s (100 k-points, spin-polarised) and 9 s (325 k-points) on 4 vCPUs (AMD EPYC).", "r²SCAN relaxation (8 atoms, 100 k-points, 4 steps): 8 s on 4 vCPUs (AMD EPYC).", "r²SCAN single point with band energies, 2 runs (8 atoms, 100 k-points): 8 s (bands at 35 k-points) and 12 s (bands at 83 k-points) on 4 vCPUs (AMD EPYC).", "Together these used 3.9 vCPU-minutes."]}}